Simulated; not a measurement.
{"material": "amorphous Hf₇₅Si₂₅ oxide", "family": "amorphous high-κ oxides", "design": {"base": "Hf", "second": "Si", "second_percent": 25, "third": null, "third_percent": 0, "fourth": null, "fourth_percent": 0, "nitrogen": 0}, "nominal_atomic_percent": {"Hf": 25.0, "O": 66.67, "Si": 8.33}, "method": "The learned potential PET-MAD-S 1.6 cooled 6 melts of about 100 atoms (starting temperature 4300 to 4500 K) at 94 to 98 K/ps, with its pressure corrected to DFT's, to 45% of their starting temperature, and then to 300 K in a few ps. r²SCAN+rVV10 then relaxed each glass's atoms and volume at 0 K. Springs kept the hot anions from pairing. So fast a quench leaves more disorder than a real glass has, and the composition may really crystallise or unmix. VASP then calculated the cells in r²SCAN+rVV10 at one k-point, without spin. A cell counts as relaxed if no force is over 0.15 eV/Å. A learned potential proposes how the ions follow a strain or a field, and directions in which it slides are pinned. That can leave one cell's modulus a fifth too high. The moduli are Voigt's averages, an upper bound. Neighbours are counted within 1.32 times the cation's usual distance to its three nearest anions, and their means are over the cations. The mean bond length averages each kind of bond's median. The formation energy is from the elements' crystals and molecules, whose runs had their own cutoff and k-meshes, with no correction. The electrons' responses are plain r²SCAN's. The spectrum is of independent electrons on a finer mesh, with the empty bands raised by HSE06's shift. Tauc's line is fitted where α is 30,000 to 200,000 per cm, and no gap is given where it ends well below the cells' lowest transitions. The index is at 633 nm, from ε∞ in a finite field, with that spectrum's dispersion.", "check_against_measurements": {"summary": "Against measurements on dense films and bulk glasses of oxides and oxynitrides, this method's mean error, and its root-mean-square error in a change, were: density 1% low and 5% (45 cases); Young's modulus 18% low and 21% (29 cases); index 1% high and 3% (34 cases); dielectric constant κ 3% low and 37% (76 cases); Tauc gap 13% low and 23% (31 cases, and 1 with no value). Over amorphous materials of all sorts, they were 1% high and 2% for 50 bond lengths, and 1% high and 13% for 53 coordination numbers. No formation energy or thermal conductivity was compared.", "properties": {"density": {"bar": "met", "least_change_taken_as_resolved": "12%"}, "Young's modulus": {"bar": "missed, with an error in a change of 21% (23% among films), against a bar of 11% and 64% for predicting no change", "least_change_taken_as_resolved": "26%"}, "refractive index": {"bar": "missed, with an error in a change of 4.1% among films, against a bar of 3.5% and 19% for predicting no change", "least_change_taken_as_resolved": "7%"}, "dielectric constant κ": {"bar": "missed, with an error in a change of 37% (45% among films), against a bar of 15% and 90% for predicting no change", "least_change_taken_as_resolved": "57%"}, "Tauc gap": {"bar": "missed, with an error in a change of 23%, against a bar of 9% and 39% for predicting no change", "least_change_taken_as_resolved": "26%"}, "mean bond length": {"bar": "missed, with an error in a change of 2.7% among films, against a bar of 2% and 22% for predicting no change", "least_change_taken_as_resolved": "4%"}, "mean coordination number": {"bar": "missed, with an error in a change of 13% (15% among films), against a bar of 10% and 69% for predicting no change", "least_change_taken_as_resolved": "17%"}}}, "density_g_per_cm3": {"mean": 7.561, "standard_error": 0.131, "cells": 6}, "youngs_modulus_gpa": {"mean": 131.42, "standard_error": 5.97, "cells": 6}, "refractive_index": {"mean": 1.941, "standard_error": 0.02, "cells": 4}, "static_dielectric_constant": {"mean": 13.772, "standard_error": 0.852, "cells": 4}, "tauc_gap_ev": {"mean": 5.694, "standard_error": 0.079, "cells": 4}, "mean_coordination": {"mean": 5.705, "standard_error": 0.066, "cells": 6}, "mean_bond_length_angstrom": {"mean": 2.017, "standard_error": 0.006, "cells": 6}, "formation_energy_ev_per_atom": {"mean": -3.518, "standard_error": 0.007, "cells": 6}, "reuss_lower_bound_on_youngs_modulus_gpa": 120.758, "neighbours": {"Hf": {"O": {"number": 6.247, "median_distance_angstrom": 2.1}}, "O": {"Hf": {"number": 2.342, "median_distance_angstrom": 2.1}, "Si": {"number": 0.51, "median_distance_angstrom": 1.633}}, "Si": {"O": {"number": 4.08, "median_distance_angstrom": 1.633}}}, "spectrum": {"note": "Near and below the gap it includes the defect states that so fast a quench leaves.", "photon_energy_ev": [4.7, 5.2, 5.7, 6.2, 6.7, 7.2, 7.7, 8.2, 8.7], "epsilon_2": [0.0, 0.001, 0.045, 0.307, 1.047, 2.271, 3.472, 4.177, 4.27]}, "notes_on_the_results": {"remarks": ["HSE06's highest filled and lowest empty levels at Γ, which may be a defect's, lie 5.44, 5.34, 5.50, 5.33 eV apart in the cells. It puts the six levels on each side of the gap 1.13 eV further apart, on average, than r²SCAN does.", "Tauc's line is fitted to the cells' mean r²SCAN spectrum of independent electrons, raised by that much, where α is 30,000 to 200,000 cm⁻¹. α first reaches 10,000 cm⁻¹ at 5.85 eV and 100,000 cm⁻¹ at 6.55 eV.", "The cells' own indices are 1.925, 1.892, 1.978, 1.967, and those cells' mean density is 7.582 g/cm³."]}, "run_times": ["melt and quench on the learned potential PET-MAD-S 1.6 (with VASP's single points, to correct its pressure), 3 runs (99 atoms): 5,259 to 6,673 s each on 4 vCPUs (AMD EPYC).", "r²SCAN+rVV10 relaxation in VASP, 6 runs (99 to 102 atoms): 273 to 834 s each on 16 vCPUs (AMD EPYC, Intel Xeon).", "r²SCAN response to a field in VASP, 4 runs (99 to 102 atoms): 1,004 to 1,552 s each on 16 vCPUs (AMD EPYC, Intel Xeon).", "r²SCAN+rVV10 force constants in VASP, 4 runs (99 to 102 atoms): 426 to 570 s each on 16 vCPUs (AMD EPYC, Intel Xeon).", "r²SCAN+rVV10 elastic constants in VASP, 6 runs (99 to 102 atoms): 722 to 988 s each on 16 vCPUs (AMD EPYC, Intel Xeon).", "HSE06 levels in VASP, 4 runs (99 to 102 atoms): 149 to 307 s each on 16 vCPUs (AMD EPYC, Intel Xeon).", "r²SCAN optical spectrum in VASP, 4 runs (99 to 102 atoms): 424 to 662 s each on 16 vCPUs (AMD EPYC, Intel Xeon).", "melt and quench on the learned potential PET-MAD-S 1.6, 3 runs (99 to 102 atoms): 3,770 to 7,107 s each on 4 vCPUs (AMD EPYC, Intel Xeon)."]}